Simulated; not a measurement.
{"formula": "Ca5Au3", "space_group": "P6_3/mcm", "property": "plasma frequency and Fermi velocity", "method": {"name": "r²SCAN", "program": "The DFT code and BoltzTraP2 26.3.1", "known_error": "In our tests on 28 metals, its plasma frequencies missed the measured ones by 13% in the median and were mostly too high, most of all in the magnets Fe and FeSn, at 1.7 and 2.6 times the measured."}, "notes": ["BoltzTraP2 interpolated the bands from 1911 irreducible k-points. The sums over the Fermi surface are at 300 K, without spin–orbit coupling. The plasma frequency is Drude's, unscreened. All electrons are taken to have one mean free path λ, which isn't calculated. Correlations that make electrons heavier are left out."], "structure": {"cell": {"a": 8.817, "c": 6.622}, "sites": [["Ca", "4d", "1/3", "2/3", 0], ["Ca", "6g", 0.2593, 0, 0.25], ["Au", "6g", 0.6098, 0, 0.25]], "relaxed_in": "r²SCAN", "starting_structure": "a calculated one from the Alexandria database"}, "values": {"plasma_frequency_eV": 3.14, "rms_fermi_velocity_1e5_m_per_s": 4.1, "resistivity_times_mean_free_path_1e-16_ohm_m2": 23.3, "lowest_plasma_frequency_eV": 2.98, "highest_plasma_frequency_eV": 3.45, "resistivity_times_mean_free_path_along_best_axis_1e-16_ohm_m2": 18.6, "resistivity_times_mean_free_path_along_worst_axis_1e-16_ohm_m2": 26.7}, "ground_state": {"method": "r²SCAN", "program": "dft", "energy_above_hull_meV_per_atom": 28, "magnetic_order": "none"}, "notes_on_the_results": {"notes": ["The plasma frequency is 2.98 eV in the ab plane and 3.45 along c, with a root mean square of 3.14. On their own k-mesh, these sums have 0.63 states per eV and atom at the Fermi level.", "The resistivity times λ is 26.7 × 10⁻¹⁶ Ω m² in the ab plane and 18.6 along c, with a harmonic mean of 23.3.", "The remaining notes are on the crystal's structure and ground state.", "The crystal lies 28 meV per atom above another structure of this formula, a measured one (COD 1510483) in space group I4/mcm."]}, "run_times": {"this_property": ["r²SCAN single point with band energies, 12 runs (16 atoms, 150 k-points): from 13 s (bands at 24 k-points) to 2.4 min (bands at 956 k-points) on 16 vCPUs (Intel Xeon), summing to 12 min.", "BoltzTraP2, band interpolation and Boltzmann transport, 6 runs (16 atoms, 8 bands): from 2 s (24 irreducible k-points) to 30 s (1,911 irreducible k-points) on 4 vCPUs (AMD EPYC), summing to 50 s.", "Together these used 3.4 vCPU-hours."]}}